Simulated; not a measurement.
{"material": "amorphous B₀.₈Si₀.₂O₁.₆ on monolayer MoS₂", "family": "amorphous insulators on monolayer channels", "design": {"channel": "MoS2", "host": "B", "guest": "Si", "share": 0.2, "nitrogen": 0}, "what": "one periodic stack of amorphous B₀.₈Si₀.₂O₁.₆ and monolayer MoS₂, with two interfaces", "formula": "Mo12B44H8O92S24Si11", "method": "A stack is periodic, with one perfect trigonal prismatic sheet of 12 formula units between the two faces of a film of the insulator. The film was melted and quenched alone by the learned potential PET-MAD, with every mass set to 25 u, and four hydrogens on each face, which extra anions balance (two H₂O in an oxide). Restraints kept it within 21 Å, the anions apart, and each hydrogen on an anion near its face. That potential, with D3's dispersion, laid the sheet on the film and set the stack's height. Then r²SCAN+rVV10 relaxed its atoms for up to about eight steps at Γ, and r²SCAN at one other k-point lined up the sheet and the film's middle by the potentials at their atoms. The insulator's edges are medians over 6 cells of the glass alone, which PET-MAD quenched and r²SCAN relaxed. They are from PBE0 with 1/ε∞ of exact exchange, in one snapshot of PET-MAD's zero-point and 300 K vibrations. The sheet is cut from the 2H crystal, as r²SCAN+rVV10 relaxes that. Its edges are the free sheet's in HSE06, each moved as spin–orbit coupling moves r²SCAN's. The code is our DFT code, but for the crystal, the spin–orbit shifts and the glass's ε∞, which are VASP's.", "check_against_measurements": {"summary": "This method failed its check, against 20 barriers for holes by photoemission on MoS₂ and WS₂ of one or more layers. A change of insulator was 1.31 eV off (root mean square), where 0.5 was allowed and predicting no change gives 1.28. The values were 1.0 eV off, and the worst, one each of TiO₂ and ZnO, 2.5 eV. Three changes of channel on silica were 0.95 eV off, against 0.57. Six conduction edges by internal photoemission were from 0.4 eV too low to 1.4 eV too high. These figures are from before hydrogen was tethered to the anions in the melt. The channel's gap, which the barrier for electrons subtracts, is unchecked, as are the density, the permittivity and the bonds.", "properties": {}}, "caveats": ["The barriers rest on the dipoles of the film's faces, which the potential and the assumed amount of hydrogen set, and the standard errors leave that out. The potential feels no long-range field, and nothing keeps a film unpolarised. So a stack's barriers are for the film's middle, between faces whose own can differ by 2 eV. An insulator that is grown on a sheet may meet it quite differently, and its screening of the sheet's gap isn't included.", "A stack has a gap if r²SCAN gives it over 0.3 eV at its one k-point. The others are averaged in, and the mean is unsound if they are the majority.", "By our own rule, a cell is partly crystallised if its cations' strongest Bragg peak is over half a perfect crystal's. Glassy ones have 0.15 to 0.4 of it, and some lie between.", "The hybrid's gaps of these glasses can miss those of real films by about 2 eV either way. Silica's is 9.9 eV against a measured 8.9 (Afanas'ev and Stesmans, 2000).", "The quick quench leaves defects in some films, such as molecules of water, or silicon with under four anions."], "this_stack": {"electron_barrier_ev": 5.17, "hole_barrier_ev": 3.124, "r2scan_gap_at_one_k_point_ev": 0.003}, "mean_of_all_stacks": {"electron_barrier_ev": 3.553, "hole_barrier_ev": 4.742, "percent_with_a_gap": 93.75}, "partly_crystallised": false, "strongest_bragg_peak_of_the_cations": 0.143, "closest_pair_across_without_hydrogen": {"atoms": "S–O", "angstrom": 2.99}, "hydrogens_on_no_anion": 0, "oxygens_with_two_or_more_hydrogens": 2, "silicons_with_under_four_anions": 1, "quench_ps": 14.7, "structure_from_learned_potential": {"lattice_angstrom": [[11.0, 0.0, 0.0], [-5.5, 9.526, 0.0], [0.0, 0.0, 28.462]], "sites_fractional": [["Mo", 0.1716, 0.6729, 0.0436], ["S", 0.8368, 0.3384, 0.9892], ["S", 0.839, 0.3399, 0.0984], ["Mo", 0.3385, 0.0061, 0.0445], ["S", 0.0051, 0.6729, 0.9891], ["S", 0.0047, 0.6727, 0.0984], ["Mo", 0.1703, 0.1717, 0.0426], ["S", 0.8397, 0.8402, 0.9891], ["S", 0.8385, 0.8393, 0.0982], ["Mo", 0.3376, 0.5063, 0.0426], ["S", 0.0036, 0.1723, 0.9884], ["S", 0.0056, 0.1736, 0.098], ["Mo", 0.5055, 0.8398, 0.044], ["S", 0.1701, 0.5063, 0.9884], ["S", 0.1713, 0.5055, 0.0977], ["Mo", 0.504, 0.3384, 0.0431], ["S", 0.1726, 0.0044, 0.9891], ["S", 0.1711, 0.0071, 0.0984], ["Mo", 0.6724, 0.6729, 0.0434], ["S", 0.3378, 0.3393, 0.988], ["S", 0.3359, 0.3396, 0.0963], ["Mo", 0.8392, 0.0065, 0.0437], ["S", 0.5065, 0.6743, 0.9888], ["S", 0.5048, 0.6722, 0.0976], ["Mo", 0.6714, 0.1729, 0.0443], ["S", 0.3399, 0.8411, 0.9899], ["S", 0.3382, 0.8389, 0.0989], ["Mo", 0.8382, 0.5054, 0.0435], ["S", 0.5044, 0.1708, 0.9898], ["S", 0.5047, 0.1741, 0.0988], ["Mo", 0.0054, 0.8394, 0.0438], ["S", 0.6717, 0.5055, 0.9885], ["S", 0.6709, 0.5055, 0.0977], ["Mo", 0.0039, 0.3386, 0.0432], ["S", 0.6722, 0.0071, 0.9897], ["S", 0.6725, 0.0064, 0.0987], ["O", 0.1023, 0.8987, 0.4468], ["B", 0.583, 0.811, 0.5649], ["O", 0.8519, 0.5648, 0.2995], ["B", 0.8501, 0.7611, 0.6732], ["O", 0.8295, 0.7428, 0.2589], ["B", 0.2685, 0.823, 0.6788], ["B", 0.4683, 0.4737, 0.7191], ["B", 0.566, 0.8727, 0.4175], ["O", 0.801, 0.9155, 0.3431], ["O", 0.8736, 0.311, 0.8763], ["B", 0.3927, 0.2604, 0.2262], ["B", 0.4529, 0.8304, 0.6297], ["O", 0.0775, 0.1803, 0.5063], ["O", 0.3747, 0.9312, 0.2509], ["O", 0.3856, 0.0929, 0.5875], ["O", 0.0312, 0.5757, 0.4242], ["O", 0.3814, 0.9869, 0.5143], ["B", 0.5734, 0.3002, 0.8761], ["B", 0.3798, 0.3622, 0.4523], ["O", 0.3692, 0.0987, 0.3023], ["O", 0.2868, 0.404, 0.4649], ["O", 0.8992, 0.8825, 0.4129], ["B", 0.3156, 0.139, 0.8802], ["B", 0.6387, 0.8987, 0.2287], ["Si", 0.1036, 0.104, 0.5515], ["B", 0.907, 0.6681, 0.5127], ["O", 0.157, 0.9329, 0.3657], ["O", 0.9486, 0.9694, 0.562], ["O", 0.5204, 0.9745, 0.6262], ["B", 0.3211, 0.0374, 0.5453], ["O", 0.6438, 0.4297, 0.8563], ["B", 0.5362, 0.6831, 0.3727], ["O", 0.2643, 0.2552, 0.8138], ["O", 0.3097, 0.9615, 0.671], ["Si", 0.439, 0.0617, 0.6355], ["O", 0.5969, 0.5855, 0.1966], ["B", 0.7399, 0.2136, 0.8592], ["O", 0.3602, 0.3719, 0.7441], ["O", 0.3871, 0.3057, 0.2704], ["Si", 0.4991, 0.444, 0.3681], ["B", 0.8936, 0.7252, 0.7861], ["O", 0.6667, 0.712, 0.3855], ["O", 0.0575, 0.2437, 0.4182], ["O", 0.1938, 0.1441, 0.8868], ["O", 0.7321, 0.2091, 0.8098], ["B", 0.3732, 0.054, 0.2583], ["O", 0.4939, 0.4448, 0.4248], ["O", 0.3777, 0.1294, 0.2193], ["O", 0.3369, 0.046, 0.4191], ["O", 0.8334, 0.0931, 0.675], ["O", 0.9371, 0.8647, 0.7925], ["O", 0.0202, 0.1314, 0.345], ["O", 0.4586, 0.0768, 0.7985], ["B", 0.7549, 0.4633, 0.3294], ["Si", 0.9353, 0.0095, 0.8009], ["O", 0.08, 0.4902, 0.8392], ["B", 0.7696, 0.8596, 0.3923], ["O", 0.4532, 0.5553, 0.3502], ["O", 0.1301, 0.707, 0.3557], ["O", 0.7179, 0.0578, 0.8744], ["Si", 0.5224, 0.9818, 0.4991], ["O", 0.614, 0.2935, 0.7459], ["O", 0.3868, 0.2818, 0.3524], ["O", 0.4236, 0.8899, 0.8491], ["B", 0.2863, 0.361, 0.7833], ["O", 0.63, 0.0174, 0.2422], ["O", 0.4379, 0.2588, 0.8899], ["O", 0.4933, 0.9104, 0.4479], ["O", 0.9384, 0.9928, 0.2755], ["O", 0.8788, 0.6995, 0.5565], ["O", 0.3818, 0.6845, 0.8867], ["B", 0.3774, 0.2268, 0.3094], ["O", 0.7773, 0.4435, 0.6739], ["O", 0.7804, 0.6291, 0.8119], ["O", 0.1632, 0.7466, 0.7102], ["O", 0.6578, 0.1413, 0.4975], ["O", 0.561, 0.2262, 0.4406], ["B", 0.1974, 0.9599, 0.412], ["O", 0.8961, 0.5303, 0.8516], ["O", 0.9679, 0.6861, 0.7582], ["O", 0.0324, 0.803, 0.3021], ["O", 0.3337, 0.7596, 0.6569], ["O", 0.6266, 0.061, 0.7334], ["O", 0.5068, 0.6111, 0.724], ["B", 0.9843, 0.1981, 0.3779], ["O", 0.2294, 0.444, 0.7933], ["B", 0.6311, 0.7231, 0.7103], ["O", 0.0158, 0.4611, 0.3519], ["O", 0.3078, 0.0174, 0.8647], ["O", 0.357, 0.5217, 0.1952], ["O", 0.4207, 0.3462, 0.1893], ["O", 0.6211, 0.2093, 0.8824], ["B", 0.3998, 0.9981, 0.837], ["B", 0.4592, 0.4878, 0.1949], ["B", 0.4184, 0.1658, 0.4426], ["O", 0.4926, 0.8026, 0.2232], ["B", 0.9193, 0.0128, 0.3228], ["B", 0.8536, 0.3791, 0.6695], ["O", 0.2061, 0.7473, 0.8919], ["O", 0.5424, 0.2097, 0.6592], ["O", 0.1691, 0.2059, 0.5952], ["B", 0.6739, 0.24, 0.4649], ["B", 0.1072, 0.8122, 0.3422], ["Si", 0.6098, 0.1606, 0.7714], ["O", 0.9501, 0.571, 0.5101], ["B", 0.0367, 0.7384, 0.7165], ["O", 0.3566, 0.2327, 0.465], ["O", 0.8019, 0.3533, 0.4551], ["O", 0.4849, 0.7691, 0.3848], ["O", 0.8988, 0.3256, 0.7062], ["O", 0.979, 0.774, 0.6801], ["O", 0.6295, 0.8438, 0.7014], ["O", 0.8643, 0.3037, 0.6316], ["B", 0.9564, 0.8351, 0.4438], ["O", 0.8726, 0.2192, 0.3668], ["Si", 0.1162, 0.3062, 0.4701], ["B", 0.3334, 0.7735, 0.8762], ["O", 0.6832, 0.7774, 0.5546], ["O", 0.5038, 0.7591, 0.6054], ["O", 0.7682, 0.3492, 0.3404], ["B", 0.1489, 0.4186, 0.8329], ["O", 0.7571, 0.4492, 0.2075], ["B", 0.841, 0.8724, 0.2543], ["O", 0.5543, 0.8891, 0.5351], ["B", 0.4857, 0.9193, 0.2398], ["O", 0.8149, 0.792, 0.6317], ["B", 0.774, 0.5257, 0.8397], ["O", 0.1999, 0.0344, 0.535], ["B", 0.8853, 0.3425, 0.3535], ["B", 0.1915, 0.2372, 0.8553], ["B", 0.9035, 0.7043, 0.2881], ["O", 0.8236, 0.0041, 0.7623], ["O", 0.881, 0.7257, 0.4742], ["O", 0.7537, 0.7182, 0.7096], ["O", 0.7458, 0.8771, 0.2233], ["Si", 0.9592, 0.4735, 0.4694], ["Si", 0.6151, 0.3451, 0.6922], ["Si", 0.8346, 0.8115, 0.575], ["Si", 0.73, 0.0027, 0.7182], ["B", 0.8767, 0.2299, 0.6694], ["O", 0.5402, 0.4371, 0.6888], ["B", 0.0598, 0.5807, 0.3775], ["O", 0.0535, 0.406, 0.4858], ["O", 0.6464, 0.4739, 0.3455], ["O", 0.7064, 0.9272, 0.4198], ["O", 0.14, 0.3234, 0.8664], ["B", 0.9477, 0.4408, 0.8565], ["H", 0.8004, 0.4749, 0.2383], ["H", 0.658, 0.5459, 0.2003], ["H", 0.3948, 0.62, 0.2038], ["H", 0.7205, 0.3498, 0.2048], ["H", 0.3173, 0.608, 0.9064], ["H", 0.7211, 0.0511, 0.9086], ["H", 0.1859, 0.821, 0.8845], ["H", 0.6228, 0.9858, 0.8651]]}, "structure_after_r2scan": {"lattice_angstrom": [[11.0, 0.0, 0.0], [-5.5, 9.526, 0.0], [0.0, 0.0, 28.462]], "sites_fractional": [["Mo", 0.2771, 0.7835, 0.0407], ["S", 0.9435, 0.4505, 0.9867], ["S", 0.9447, 0.4499, 0.0963], ["Mo", 0.4443, 0.1164, 0.0414], ["S", 0.1092, 0.7822, 0.9865], ["S", 0.1112, 0.7836, 0.0961], ["Mo", 0.2768, 0.2829, 0.0406], ["S", 0.9435, 0.9493, 0.9863], ["S", 0.9443, 0.9504, 0.096], ["Mo", 0.4436, 0.6168, 0.0409], ["S", 0.1102, 0.283, 0.9859], ["S", 0.1105, 0.2829, 0.0955], ["Mo", 0.6105, 0.9495, 0.0412], ["S", 0.2765, 0.6161, 0.9862], ["S", 0.277, 0.6176, 0.0952], ["Mo", 0.6104, 0.4504, 0.0415], ["S", 0.2778, 0.1153, 0.9867], ["S", 0.2769, 0.1165, 0.0955], ["Mo", 0.7772, 0.7834, 0.0415], ["S", 0.4441, 0.4503, 0.986], ["S", 0.4424, 0.4496, 0.0952], ["Mo", 0.9443, 0.1166, 0.0409], ["S", 0.6114, 0.7835, 0.9865], ["S", 0.6097, 0.7827, 0.0961], ["Mo", 0.7777, 0.2838, 0.0415], ["S", 0.4446, 0.9504, 0.9863], ["S", 0.4435, 0.9492, 0.0961], ["Mo", 0.9435, 0.6165, 0.0417], ["S", 0.6118, 0.2844, 0.9874], ["S", 0.6104, 0.2831, 0.0963], ["Mo", 0.1103, 0.9493, 0.0411], ["S", 0.7774, 0.617, 0.9868], ["S", 0.7766, 0.6167, 0.0965], ["Mo", 0.1102, 0.4494, 0.041], ["S", 0.7771, 0.1169, 0.9863], ["S", 0.7777, 0.1162, 0.0959], ["O", 0.068, 0.8467, 0.4502], ["B", 0.5598, 0.7797, 0.5769], ["O", 0.8069, 0.5085, 0.3005], ["B", 0.8396, 0.7454, 0.678], ["O", 0.7681, 0.6766, 0.2609], ["B", 0.2528, 0.8022, 0.6866], ["B", 0.4731, 0.4857, 0.714], ["B", 0.5247, 0.8046, 0.428], ["O", 0.7396, 0.8459, 0.3504], ["O", 0.8969, 0.3407, 0.8764], ["B", 0.2796, 0.1944, 0.219], ["B", 0.4527, 0.8249, 0.6438], ["O", 0.0456, 0.1325, 0.507], ["O", 0.3202, 0.8925, 0.233], ["O", 0.364, 0.0641, 0.5908], ["O", 0.989, 0.5346, 0.4303], ["O", 0.3554, 0.9509, 0.5188], ["B", 0.6034, 0.3249, 0.8812], ["B", 0.3352, 0.2939, 0.4493], ["O", 0.3132, 0.0466, 0.2907], ["O", 0.2421, 0.3398, 0.457], ["O", 0.8595, 0.8138, 0.4146], ["B", 0.3457, 0.1663, 0.8792], ["B", 0.5716, 0.8326, 0.2255], ["Si", 0.0646, 0.0509, 0.5515], ["B", 0.8655, 0.6099, 0.5184], ["O", 0.1251, 0.8782, 0.3689], ["O", 0.9121, 0.913, 0.5589], ["O", 0.5076, 0.9669, 0.6372], ["B", 0.2962, 0.0014, 0.5499], ["O", 0.6859, 0.4641, 0.8723], ["B", 0.4891, 0.6164, 0.3801], ["O", 0.3038, 0.2924, 0.8134], ["O", 0.2781, 0.9332, 0.6738], ["Si", 0.4115, 0.0414, 0.6414], ["O", 0.4707, 0.5035, 0.2076], ["B", 0.7685, 0.2476, 0.855], ["O", 0.3643, 0.3793, 0.7376], ["O", 0.2852, 0.236, 0.2647], ["Si", 0.443, 0.3749, 0.3627], ["B", 0.9048, 0.7477, 0.7942], ["O", 0.6205, 0.6416, 0.3926], ["O", 0.9933, 0.1752, 0.4208], ["O", 0.2243, 0.1733, 0.8844], ["O", 0.7672, 0.2668, 0.806], ["B", 0.304, 0.0044, 0.2452], ["O", 0.4457, 0.3628, 0.4189], ["O", 0.2785, 0.0711, 0.209], ["O", 0.304, 0.9914, 0.4226], ["O", 0.8329, 0.0865, 0.6697], ["O", 0.9486, 0.8882, 0.7924], ["O", 0.9574, 0.0592, 0.3476], ["O", 0.4936, 0.1237, 0.7948], ["B", 0.7053, 0.4055, 0.329], ["Si", 0.971, 0.0442, 0.7966], ["O", 0.1036, 0.5144, 0.8371], ["B", 0.7254, 0.7898, 0.3992], ["O", 0.4074, 0.4998, 0.3528], ["O", 0.0588, 0.6401, 0.3554], ["O", 0.7528, 0.0904, 0.8635], ["Si", 0.4912, 0.9328, 0.5073], ["O", 0.6463, 0.333, 0.7377], ["O", 0.3242, 0.2196, 0.3447], ["O", 0.4721, 0.9367, 0.8428], ["B", 0.3033, 0.3797, 0.7789], ["O", 0.5697, 0.9515, 0.2431], ["O", 0.4663, 0.2824, 0.8932], ["O", 0.4585, 0.8496, 0.458], ["O", 0.8554, 0.9226, 0.2783], ["O", 0.8322, 0.6406, 0.5615], ["O", 0.4508, 0.7352, 0.8773], ["B", 0.3047, 0.1654, 0.301], ["O", 0.7422, 0.4127, 0.6502], ["O", 0.8075, 0.6677, 0.8277], ["O", 0.1467, 0.724, 0.7172], ["O", 0.6312, 0.0879, 0.5028], ["O", 0.5261, 0.1679, 0.4476], ["B", 0.1639, 0.9056, 0.4151], ["O", 0.9368, 0.572, 0.8597], ["O", 0.9611, 0.6908, 0.7657], ["O", 0.9619, 0.7546, 0.3112], ["O", 0.3341, 0.7487, 0.6704], ["O", 0.6611, 0.1018, 0.732], ["O", 0.5097, 0.6208, 0.7239], ["B", 0.9244, 0.1317, 0.3795], ["O", 0.238, 0.4557, 0.7877], ["B", 0.6355, 0.7383, 0.7165], ["O", 0.9667, 0.3979, 0.3635], ["O", 0.3406, 0.049, 0.8607], ["O", 0.2504, 0.4756, 0.1873], ["O", 0.2801, 0.2779, 0.1843], ["O", 0.6423, 0.226, 0.8784], ["B", 0.4398, 0.0411, 0.833], ["B", 0.3357, 0.4213, 0.1943], ["B", 0.3837, 0.1076, 0.4481], ["O", 0.4311, 0.7564, 0.2089], ["B", 0.8529, 0.9421, 0.3262], ["B", 0.8186, 0.3487, 0.6453], ["O", 0.2683, 0.7848, 0.8906], ["O", 0.4926, 0.1913, 0.6667], ["O", 0.1159, 0.152, 0.5965], ["B", 0.6422, 0.1843, 0.4701], ["B", 0.0485, 0.756, 0.3465], ["Si", 0.6441, 0.207, 0.7673], ["O", 0.9056, 0.5101, 0.5166], ["B", 0.0227, 0.7215, 0.7223], ["O", 0.3197, 0.1748, 0.4697], ["O", 0.7688, 0.2973, 0.4582], ["O", 0.4397, 0.7005, 0.3962], ["O", 0.9044, 0.336, 0.6792], ["O", 0.9613, 0.7419, 0.6836], ["O", 0.6359, 0.8619, 0.7145], ["O", 0.801, 0.2429, 0.6137], ["B", 0.9219, 0.777, 0.4476], ["O", 0.8161, 0.1555, 0.3667], ["Si", 0.0743, 0.2516, 0.4686], ["B", 0.3927, 0.8179, 0.8704], ["O", 0.6463, 0.7328, 0.5614], ["O", 0.5139, 0.7572, 0.6227], ["O", 0.7218, 0.2999, 0.3467], ["B", 0.1681, 0.439, 0.8293], ["O", 0.6465, 0.3854, 0.2112], ["B", 0.7667, 0.8004, 0.256], ["O", 0.5109, 0.8429, 0.5476], ["B", 0.4286, 0.8714, 0.2294], ["O", 0.7975, 0.7625, 0.6354], ["B", 0.8101, 0.5636, 0.8531], ["O", 0.1696, 0.9891, 0.5405], ["B", 0.8344, 0.2851, 0.3592], ["B", 0.2262, 0.2698, 0.8538], ["B", 0.8453, 0.6467, 0.2919], ["O", 0.861, 0.0517, 0.7606], ["O", 0.848, 0.6726, 0.4796], ["O", 0.7587, 0.7342, 0.7163], ["O", 0.6688, 0.7949, 0.2244], ["Si", 0.9222, 0.4225, 0.4736], ["Si", 0.6038, 0.3466, 0.6838], ["Si", 0.7989, 0.7617, 0.5786], ["Si", 0.7499, 0.026, 0.7191], ["B", 0.8571, 0.2114, 0.653], ["O", 0.5474, 0.456, 0.6822], ["B", 0.006, 0.5254, 0.3834], ["O", 0.0239, 0.3598, 0.4866], ["O", 0.5848, 0.4077, 0.3356], ["O", 0.666, 0.8544, 0.4298], ["O", 0.1657, 0.3491, 0.8637], ["B", 0.9779, 0.4731, 0.8585], ["H", 0.71, 0.4351, 0.2369], ["H", 0.5263, 0.4575, 0.2107], ["H", 0.3016, 0.5756, 0.1946], ["H", 0.6447, 0.2973, 0.2089], ["H", 0.3934, 0.6589, 0.8982], ["H", 0.773, 0.0842, 0.8964], ["H", 0.2396, 0.8528, 0.8837], ["H", 0.6533, 0.0181, 0.8579]]}, "definitions": "The barrier for holes is the channel's valence edge less the insulator's, and that for electrons is the insulator's conduction edge less the channel's. By our own rule, the glass's valence edge passes over one filled level for every 20 anions, which in oxides usually puts it 0.2 to 0.7 eV under the highest, and with nitrogen can put it further. Its conduction edge passes over up to as many empty levels that are spread over fewer than ten atoms.", "run_times": ["r²SCAN and HSE06 on the channel in our DFT code, 2 runs (3 to 12 atoms): 8 to 30 s each on 16 vCPUs (AMD EPYC, Intel Xeon).", "melt, quench and vibrations of the glass with PET-MAD, 6 runs (130 atoms): 3,027 to 3,882 s each on 4 vCPUs (AMD EPYC).", "r²SCAN relaxation of the glass in our DFT code, 6 runs (130 atoms): 197 to 810 s each on 16 vCPUs (AMD EPYC, Intel Xeon).", "levels of the glass in our DFT code, once with HSE06 and twice with dielectric-dependent PBE0, 6 runs (130 atoms): 247 to 446 s each on 16 vCPUs (AMD EPYC).", "melt and quench of the film with PET-MAD, 16 runs (155 atoms): 1,628 to 8,226 s each on 4 vCPUs (AMD EPYC, Intel Xeon).", "relaxation of the sheet on the film with PET-MAD and D3, 16 runs (191 atoms): 598 to 1,290 s each on 4 vCPUs (AMD EPYC).", "r²SCAN+rVV10 relaxation of the stack in our DFT code, 16 runs (191 atoms): 66 to 151 s each on 16 vCPUs (AMD EPYC, Intel Xeon)."]}